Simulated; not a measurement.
{"formula": "Sr2Cu3AgP4", "space_group": "P-4m2", "property": "optical response and colour of a metal", "method": {"name": "r²SCAN", "program": "dft", "known_error": "In our tests on 21 metals, its reflectance near 633 nm missed the measured one by 4 percentage points in the median, but by 19 to 28 in copper, TiN and AuAl₂, and in an earlier test by 38 in VN."}, "notes": ["The spectrum is that of independent particles, without local fields or spin–orbit coupling. The free electrons' damping isn't calculated, but taken as 0.1 eV. The transitions between bands are smeared by 0.1 eV, and their lifetimes, which would smooth peaks and dips, are left out.", "A reflectance is a flat surface's at normal incidence, and the colour is that of its mirror reflection in daylight. They and ε are means over polarisations. The film is free-standing and has that mean ε, and the sunlight is AM1.5G. The sphere is far smaller than the wavelength, and a value for a range is a mean over photon energy. The dip is the lowest clear local minimum from 390 to 750 nm, and its place is only rough.", "r²SCAN puts the filled d bands of Cu too high, so any transitions from them begin too low, in a true metal by some tenths of an eV.", "The lowest plasmon is taken as the first energy at which ε₁ rises through zero with an ε₂ under 2, or under 5 if that zero is sharp. The strongest peak of energy loss can lie far higher. Over 8 eV ε₁ often grazes zero, so the plasmon can be many eV wide, and another zero could have counted. Its energy hasn't been tested against measurement."], "structure": {"cell": {"a": 4.226, "c": 9.875}, "sites": [["Sr", "2g", 0, 0.5, 0.2555], ["Cu", "1a", 0, 0, 0], ["Cu", "2g", 0, 0.5, 0.6148], ["Ag", "1b", 0.5, 0.5, 0], ["P", "1c", 0.5, 0.5, 0.5], ["P", "1d", 0, 0, 0.5], ["P", "2g", 0, 0.5, 0.8559]], "relaxed_in": "r²SCAN", "starting_structure": "a calculated one from the Alexandria database"}, "values": {"unscreened_plasma_energy_of_free_electrons_eV": 4.23, "least_unscreened_plasma_energy_over_polarisations_eV": 2.36, "polarisation_of_plasmon_and_onset": "across c", "lowest_plasmon_eV": 15.15, "interband_onset_eV": null, "reflectance_percent": {"450 nm": 33, "550 nm": 25, "633 nm": 37, "650 nm": 38}, "permittivity_at_633_nm": {"ε1": 1.7, "ε2": 4.6}, "dip_in_reflectance": {"wavelength_nm": 540, "reflectance_percent": 25}, "interband_ε2": {"0.5 eV": 44, "0.75 eV": 21, "1 eV": 17, "1.25 eV": 7.7, "1.5 eV": 5.5, "2 eV": 4.1, "3 eV": 8.6, "5 eV": 8.4}, "colour_CIELAB": {"L*": 60, "a*": 12, "b*": -7, "C*": 14}, "sunlight_absorbed_by_an_opaque_piece_percent": 51, "daylight_through_a_10_nm_film_percent": 62, "width_of_hyperbolic_range_eV": 0.2, "absorption_of_a_small_sphere_in_water_um2_per_um3": {"400 to 700 nm": 16, "700 to 1350 nm": 11}, "mean_interband_ε2_from_800_to_2500_nm": 16}, "ground_state": {"method": "r²SCAN", "program": "dft", "energy_above_hull_meV_per_atom": 81, "magnetic_order": "none"}, "notes_on_the_results": {"notes": ["The free electrons' plasma energy is 4.23 eV (4.9 across c and 2.4 along c). The plasmon is given for light polarised across c, where the crystal conducts best. That polarisation's ε₁ first rises through zero at 2.10 eV, but with an ε₂ of 4.2 that is too damped to count as a plasmon. With such a loss a zero counts only if its width is under a fifth of its energy, and this one's width is 0.58 eV. The lowest zero that is sharp, or has little loss, is the plasmon at 15.15 eV. By axis, the lowest plasmons are: none under 8 eV (a zero at 2.10 eV is too damped) across c and 1.26 eV along c.", "Up to 8 eV, the mean ε₂ of the transitions between bands has a local peak of 14 at 3.6 eV. For light polarised across c, the ε₂ of the transitions between bands is already over 1 at 0.3 eV, the lowest energy that is looked at, so no onset is given. A clear window, in which it stays under 1 just above the plasmon, is looked for only where the plasmon lies under 5 eV.", "At 633 nm, by axis, ε is −1.9 + 5.1i across c and 8.9 + 3.4i along c. Depending on the polarisation, it reflects 41% across c and 27% along c, a contrast of 14 points.", "Between 0.5 and 5 eV, a small sphere of it in water absorbs with its most prominent peak at 1.98 eV, where its cross-section for each volume is 26 μm² per μm³ and ε is −1.6 + 5.0i for the polarisation that absorbs most. By 5 eV that cross-section has risen further, to 53. The sphere's plasmon needs ε₁ near −3.5 and a small ε₂.", "From 1.42 eV to 1.62 eV the crystal is hyperbolic: ε₁ is negative for one polarisation and positive for another, and in both larger in size than ε₂. The loss matters least at 1.48 eV, where ε is −9.8 + 7.8i across c and 4.0 + 3.1i along c. Its lower end is set by the positive ε₁, and just beyond it ε is 3.1 + 3.1i along c. Its upper end is set by the negative ε₁, and just beyond it ε is −6.3 + 6.4i across c."]}, "run_times": {"this_property": ["r²SCAN single point with independent-particle optics (10 atoms, 300 k-points, 75-point k-mesh for the optics, 123 bands, k·p interpolation between the k-points): 63 s on 4 vCPUs (AMD EPYC)."]}}